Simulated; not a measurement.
{"formula": "V5Se8", "space_group": "C2/m", "property": "electric field gradients and quadrupole couplings", "method": {"name": "r²SCAN", "program": "dft", "known_error": "In our tests on 74 crystals, none a known magnet or with a U, 83 quadrupole couplings lay typically 10% from the measured ones, but small ones can be far off, and in four salts with nearly degenerate d orbitals Fe's Mössbauer splittings were mostly 1.6 to 3 times too large."}, "notes": ["The gradients are for atoms at rest. Vzz is the tensor's principal value of largest size. A coupling is the size of eQVzz/h, for the isotope's tabulated quadrupole moment Q (Stone, IAEA, INDC(NDS)-0833, 2021). A site's number counts its element's sites in the structure's order.", "The gradients are those of the magnetic state, whose order, uneven filling of the orbitals or slight distortion can give a site a gradient or an asymmetry that the structure's symmetry forbids. Where it makes a site's atoms differ, the largest is given. An NQR line leaves out the hyperfine field of that order, which would split it.", "The remaining notes are on the crystal's structure and ground state.", "r²SCAN can give a metal moments that are too large, or that the real one lacks, and can choose the wrong order.", "r²SCAN's large moments on V made several metals' volumes over 5% too large in our tests."], "caution": "Some of these results are doubtful; see the notes after them.", "structure": {"cell": {"a": 11.834, "b": 7.285, "c": 8.411, "beta": 133.39}, "sites": [["V", "2a", 0, 0, 0], ["V", "4h", 0, 0.2844, 0.5], ["V", "4i", 0.2834, 0, 0.0444], ["Se", "4i", 0.0108, 0, 0.317], ["Se", "4i", 0.4362, 0, 0.6554], ["Se", "8j", 0.2096, 0.2473, 0.1675]], "relaxed_in": "r²SCAN", "starting_structure": "a calculated one from the Materials Project"}, "values": {"sites": {"V1": {"Vzz_1e21_V_per_m2": 2.85, "asymmetry": 0.3, "Vzz_axis": "along a", "isotope": "51V", "quadrupole_coupling_size_MHz": 3.59, "highest_NQR_line_MHz": 0.762}, "V2": {"Vzz_1e21_V_per_m2": -2.39, "asymmetry": 0.84, "Vzz_axis": "at 57° to its shortest bond (to Se)", "isotope": "51V", "quadrupole_coupling_size_MHz": 3.01, "highest_NQR_line_MHz": 0.596}, "V3": {"Vzz_1e21_V_per_m2": 2.48, "asymmetry": 0.52, "Vzz_axis": "at 29° to its shortest bond (to Se)", "isotope": "51V", "quadrupole_coupling_size_MHz": 3.12, "highest_NQR_line_MHz": 0.649}, "Se1": {"Vzz_1e21_V_per_m2": 3.56, "asymmetry": 0.01}, "Se2": {"Vzz_1e21_V_per_m2": -7.91, "asymmetry": 0.37}, "Se3": {"Vzz_1e21_V_per_m2": 4.94, "asymmetry": 0.59}}}, "ground_state": {"method": "r²SCAN", "program": "dft", "energy_above_hull_meV_per_atom": 0, "magnetic_order": "ferromagnetic"}, "notes_on_the_results": {"notes": ["By Löwdin's projections, V1's d orbitals hold 3.70 electrons, and dxy + dx²−y² − (dxz + dyz)/2 − dz² is +0.24, with z along the axis of Vzz; V2's d orbitals hold 3.73 electrons, and dxy + dx²−y² − (dxz + dyz)/2 − dz² is −0.13, with z along the axis of Vzz; V3's d orbitals hold 3.74 electrons, and dxy + dx²−y² − (dxz + dyz)/2 − dz² is +0.19, with z along the axis of Vzz. These counts move charge from anions to cations, so they compare only between sites with like neighbours, and to about 0.03 electron. A positive imbalance makes Vzz more positive, but uneven p orbitals, which aren't counted, often outweigh it.", "At Se1, Se2 and Se3, a coarser mesh of k-points may change the gradient by up to a quarter, or by 0.04 × 10²¹ V/m² where it is small.", "Where the asymmetry is near 1, Vzz's sign and axis say little.", "The remaining notes are on the crystal's structure and ground state.", "The ground state's bands, in r²SCAN, touch or overlap only slightly, and that functional can close a real gap."]}, "run_times": {"this_property": ["r²SCAN single point with electric field gradients, 2 runs (13 atoms, spin-polarised): 46 s (7×7×7 k-mesh) and 1.7 min (9×9×9 k-mesh) on 16 vCPUs (AMD EPYC).", "r²SCAN single point (13 atoms, 360 k-points, spin-polarised): 64 s on 16 vCPUs (AMD EPYC).", "Together these used 57 vCPU-minutes."]}}